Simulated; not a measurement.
{"formula": "HfGeTe", "space_group": "P4/nmm", "property": "vacancy", "of": {"defect": "Hf vacancy", "charge": 0}, "method": {"name": "r²SCAN supercell, relaxed in a fixed cell", "program": "dft", "known_error": "In 25 pure metals the vacancy's energy was 0.3 eV from the measured one on average and up to 1.1 eV off; no alloy or metallic compound was checked, and of magnetic compounds only two oxides, whose O vacancies were 0.3 and 0.9 eV too high."}, "notes": ["It is in a supercell of 48 atoms that repeats every 10.6 Å.", "Its cell was run without spin, so no moment was looked for.", "In the compound the chemical potential of Hf is at most its element's, and wherever it is lower, the vacancy costs less by as much.", "The values leave out spin–orbit coupling."], "caution": "Some of these results are doubtful; see the notes after them.", "structure": {"origin_choice": 2, "cell": {"a": 3.731, "c": 10.238}, "sites": [["Hf", "2c", 0.25, 0.25, 0.2075], ["Ge", "2a", 0.75, 0.25, 0], ["Te", "2c", 0.25, 0.25, 0.6617]], "relaxed_in": "r²SCAN", "starting_structure": "a measured one from the Crystallography Open Database"}, "values": {"formation_energy_with_its_atom_put_in_its_element_eV": 3.62, "the_same_with_no_atom_moved_eV": 3.92, "element_as": "hcp Hf (space group P6_3/mmc)", "change_of_net_moment_muB": null}, "ground_state": {"method": "r²SCAN", "program": "dft", "energy_above_hull_meV_per_atom": 0, "magnetic_order": "none"}, "notes_on_the_results": {"notes": ["The energy with no atom moved is rough, since it adds the gain by relaxing as found on the relaxation's coarser k-points.", "Relaxing moves the nearest atoms: 4 Ge by 0.05 Å inwards; 4 Te by 0.05 Å outwards.", "The final run's finer k-points raised the vacancy's energy by 0.08 eV, which is included. A learned potential (PET-OMat) gave DFT its first guess, and found no other low minimum by pushing the atoms around this vacancy.", "The remaining notes are on the crystal's structure and ground state.", "The crystal's relaxation moved far from the starting structure.", "Its volume ends 12% larger and its cell's c ends 20% longer than in the measured structure from which it began, which is beyond the usual error."]}, "run_times": {"this_property": ["The learned potential PET-OMat, relaxations of a supercell with a vacancy (47 atoms, 1 defect position): 27 s on 16 vCPUs (AMD EPYC).", "r²SCAN relaxation in a fixed cell, 2 runs (16 k-points): 31 s (47 atoms, 5 steps) and 32 s (48 atoms, 4 steps) on 16 vCPUs (AMD EPYC).", "r²SCAN single point, 3 runs: from 10 s (6 atoms, 128 k-points) to 71 s (47 atoms, 16 k-points) on 4 vCPUs (AMD EPYC), summing to 1.8 min.", "r²SCAN single point (47 atoms, 147 k-points): 95 s on 16 vCPUs (AMD EPYC).", "Together these used 57 vCPU-minutes.", "Its runs, timed or not, include those on the perfect crystal, but not any shared ones behind its element's energy."]}}